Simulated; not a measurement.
{"formula": "YbSi3", "space_group": "I4/mmm", "property": "relaxed structure and formation energy", "method": {"name": "r²SCAN", "program": "our DFT code", "known_error": "On alloys and other crystals with few anions or none in our tests, it missed measured formation enthalpies by 0.05 eV per atom and volumes by 1.5% on average."}, "notes": ["A learned potential took the relaxation's first steps, and DFT finished it. No distortion of lower symmetry was looked for, except any that an order of spins or orbitals brings, so the crystal may be unstable against one.", "The values with spin–orbit coupling rest on a further run, with no atom moved. All the others leave it out. In our tests on six compounds, our DFT code and VASP differed by 0.01 eV per atom on average in the coupling's effect on the formation energy.", "The hull is built from a list of measured and predicted phases of these elements, in the same method. Most of those were relaxed by a learned potential and then loosely by DFT, which in a few left the potential's cell as it was.", "The states at the Fermi level are averaged over about 0.1 eV.", "A label such as Yb1 counts that element's sites, in the structure's order.", "The formation energy is relative to fcc Yb and diamond Si.", "r²SCAN binds trivalent Yb too weakly, by about 0.6 eV for each Yb atom beyond its usual error, and divalent YbCl₂ by 0.4, in our tests against measurement. It also puts Yb's filled 4f levels too high, which narrows the gap of a compound of divalent Yb or closes it."], "values": {"formation_energy_eV_per_atom": -0.307, "energy_above_hull_meV_per_atom": 111, "cohesive_energy_eV_per_atom": 4.31, "band_gap_eV": 0.0, "states_at_fermi_level_per_eV_per_atom": 0.56, "unenhanced_sommerfeld_coefficient_mJ_per_K2_per_mol_of_atoms": 1.31, "density_g_per_cm3": 6.28, "volume_Å3_per_atom": 17.01, "magnetic_order": "none", "formation_energy_with_spin_orbit_eV_per_atom": -0.317, "band_gap_with_spin_orbit_eV": 0.0, "states_at_fermi_level_with_spin_orbit_per_eV_per_atom": 0.67, "dimensions_of_bonding": 3, "is_polar": false, "nearest_neighbours_Å": {"Si–Si": 2.42, "Yb–Si": 2.94}, "neighbours": {"Yb1": "12 Si (4 at 2.94 and 8 at 2.99 Å)", "Yb2": "12 Si (8 at 2.97 and 4 at 3.23 Å)", "Si1": "5 Si (1 at 2.45 and 4 at 2.55 Å) and 4 Yb (2 at 2.94 and 2 at 2.97 Å)", "Si2": "5 Si (1 at 2.42, 2 at 2.55 and 2 at 2.66 Å) and 4 Yb (1 at 2.97, 2 at 2.99 and 1 at 3.23 Å) [1 more Si at 3.18 Å]"}, "shortest_distances_of_other_pairs_Å": {"Yb–Yb": 3.65}, "lowest_mixture_of_other_formulas": [{"formula": "YbSi2", "space_group": "I4_1/amd", "share_of_atoms": 0.75, "formation_energy_eV_per_atom": -0.557, "structure_is_from": "the Materials Project"}, {"formula": "Si", "share_of_atoms": 0.25}], "energy_above_that_mixture_meV_per_atom": 111}, "measured": ["Measured at an unlisted temperature: a = 7.166 Å and c = 10.658 Å (Zeitschrift für Kristallographie - New Crystal Structures 226, 295, 2011; COD 8103186). The relaxed volume is 0.5% smaller. In the measured cell, the relaxed fractional coordinates put every atom within 0.02 Å of its measured place.", "Measured: volume 17.10 Å³/atom (293 K, diffraction)."], "structure": {"cell": {"a": 7.143, "c": 10.67}, "sites": [["Yb", "4d", 0, 0.5, 0.25], ["Yb", "4e", 0, 0, 0.1708], ["Si", "8i", 0.3283, 0, 0], ["Si", "16m", 0.1863, 0.1863, 0.3864]], "relaxed_in": "r²SCAN", "before_relaxation": {"source": "a measured one from the Crystallography Open Database", "space_group": "I4/mmm", "cell": {"a": 7.166, "c": 10.658}, "sites": [["Yb", "4d", 0, 0.5, 0.25], ["Yb", "4e", 0, 0, 0.1697], ["Si", "8i", 0.3289, 0, 0], ["Si", "16m", 0.1853, 0.1853, 0.3854]]}}, "notes_on_the_results": {"notes": ["Learned potentials relaxed some other structures of this formula and put them higher, and DFT didn't calculate them. The nearest is in space group P6_3/mmc, and is estimated to lie about 75 meV per atom higher.", "The relaxed crystal is itself among the listed phases, one from the Materials Project, and the Materials Project or the COD lists a sample in its space group.", "No lower state came from starting with parallel or opposed spins."]}, "run_times": {"relaxation_and_ground_state": ["Our DFT code, r²SCAN single point, 7 runs (16 atoms): from 11 s (5×5×5 k-mesh, light settings) to 55 s (32 k-points, spin-polarised) on 4 vCPUs (AMD EPYC), summing to 4.1 min.", "Our DFT code, r²SCAN single point, 4 runs (spin-polarised, light settings): from 40 s to 70 s (both of those: 32 atoms, 64 k-points) on 16 vCPUs (AMD EPYC), summing to 3.8 min.", "Our DFT code, r²SCAN relaxation, 2 runs (16 atoms): 35 s (144 k-points, 5 steps) and 48 s (5×5×5 k-mesh, 7 steps) on 16 vCPUs (AMD EPYC).", "Our DFT code, r²SCAN single point with band energies (16 atoms, 200 k-points, bands at 94 k-points): 17 s on 16 vCPUs (AMD EPYC).", "Our DFT code, r²SCAN single point with density of states (16 atoms, 75 k-points, 600-point k-mesh for the density of states): 12 s on 16 vCPUs (AMD EPYC).", "Our DFT code, r²SCAN+SOC single point with density of states (16 atoms, 75 k-points, 600-point k-mesh for the density of states): 98 s on 16 vCPUs (AMD EPYC).", "Together these used 2.2 vCPU-hours."]}}